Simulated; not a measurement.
{"formula": "RuIr3O8", "space_group": "Immm", "property": "plasma frequency and Fermi velocity", "method": {"name": "r²SCAN", "program": "The DFT code and BoltzTraP2 26.3.1", "known_error": "In our tests on 28 metals, its plasma frequencies missed the measured ones by 13% in the median and were mostly too high, most of all in the magnets Fe and FeSn, at 1.7 and 2.6 times the measured."}, "notes": ["BoltzTraP2 interpolated the bands from 280 irreducible k-points. The sums over the Fermi surface are at 300 K, without spin–orbit coupling. The plasma frequency is Drude's, unscreened. All electrons are taken to have one mean free path λ, which isn't calculated. Correlations that make electrons heavier are left out.", "These are the figures of the magnetic order that is given, and can change much with that order.", "The remaining notes are on the crystal's structure and ground state.", "Without a U, r²SCAN can turn an insulating oxide or halide with moments into a metal.", "The magnetic orders were compared without spin–orbit coupling, which is strong on Ru, and can change which is lowest.", "r²SCAN can give a metal moments that are too large, or that the real one lacks, and can choose the wrong order."], "values": {"plasma_frequency_eV": 3.01, "rms_fermi_velocity_1e5_m_per_s": 2.95, "resistivity_times_mean_free_path_1e-16_ohm_m2": 17.5, "lowest_plasma_frequency_eV": 2.58, "highest_plasma_frequency_eV": 3.32, "resistivity_times_mean_free_path_along_best_axis_1e-16_ohm_m2": 16.3, "resistivity_times_mean_free_path_along_worst_axis_1e-16_ohm_m2": 19.5, "spin_polarisation_of_current_percent": 31}, "structure": {"cell": {"a": 6.301, "b": 6.342, "c": 6.346}, "sites": [["Ru", "2a", 0, 0, 0], ["Ir", "2b", 0, 0.5, 0.5], ["Ir", "4f", 0.2509, 0.5, 0], ["O", "4i", 0, 0, 0.3077], ["O", "4j", 0.5, 0, 0.3081], ["O", "8n", 0.2493, 0.1918, 0]], "relaxed_in": "r²SCAN", "starting_structure": "an ordered model of a disordered alloy, made by putting other elements into a structure from the Materials Project or the Crystallography Open Database and relaxing it with the learned potential PET-OMat"}, "ground_state": {"method": "r²SCAN", "program": "dft", "energy_above_hull_meV_per_atom": 0, "magnetic_order": "ferromagnetic"}, "notes_on_the_results": {"notes": ["The plasma frequency is 3.32 eV along c, 3.09 along b and 2.58 along a, with a root mean square of 3.01.", "The resistivity times λ is 16.3 × 10⁻¹⁶ Ω m² along c, 16.9 along b and 19.5 along a, with a harmonic mean of 17.5.", "The mean plasma frequency is 2.44 eV for the majority spin and 1.76 eV for the minority spin, which add in squares. In these sums the two spins have 0.23 and 0.19 states per eV and atom, with root-mean-square velocities of 3.22 and 2.58 × 10⁵ m/s. With one relaxation time, the current's spin polarisation is 31%, in favour of the majority spin."]}, "run_times": {"this_property": ["r²SCAN single point with band energies, 3 runs (12 atoms, 768 k-points, spin-polarised): from 22 s (bands at 102 k-points) to 25 s (bands at 280 k-points) on 16 vCPUs (AMD EPYC), summing to 69 s.", "BoltzTraP2, band interpolation and Boltzmann transport, 2 runs (12 atoms, 9 bands): 4 s (102 irreducible k-points) and 5 s (280 irreducible k-points) on 4 vCPUs (Intel Xeon).", "Together these used 19 vCPU-minutes."]}}